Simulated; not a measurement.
{"formula": "Sr2Bi2O5", "space_group": "P2_1/m", "property": "lattice thermal conductivity", "of": {"temperature_K": 300}, "method": {"name": "the phonons' Boltzmann equation with three-phonon, four-phonon and isotope scattering, and wave-like tunnelling between branches, on forces from r²SCAN", "program": "The DFT code, phono3py 4.13 and FourPhonon 1.3, with our own scripts for the force constants", "known_error": "In our test of r²SCAN near 300 K on 44 crystals that are bonded in three dimensions, it lay typically 13% above single crystals' measured values and 50% above polycrystals', and one in ten was off by a factor of 2."}, "notes": ["The crystal is taken as perfectly ordered, and any mixing of its elements on one kind of site, as in a solid solution, would usually lower the conductivity, and greatly if their masses differ widely.", "The conductivity is a mean over directions, for the perfect lattice as it is at 0 K, whether or not that survives to this temperature.", "The force constants were fitted to the forces in 78 randomly displaced supercells, with Born charges found by perturbation theory with r²SCAN.", "The strongest bonds set the cubic forces' share, which says little of a loosely held atom.", "The carriers' medians are weighted by the heat that each mode carries, and that of the free path needn't be the product of the other two. These medians follow whichever modes still carry the heat, so more scattering can raise them.", "Branches are counted from the lowest at each wavevector.", "The phonons' mesh has 441 wavevectors, and a listed mode's share of the heat is that of all its equivalent wavevectors together. The modes nearest Γ also stand for the longer waves that the mesh misses, so their shares, and those of the lowest frequencies, depend on the mesh.", "Tunnelling between branches is in the conductivity, and is left out of the shares of the heat and of the medians.", "The grains' walls are taken to scatter every phonon. The values by axis within one grain have the bulk crystal's tunnelling.", "An element's sites are numbered in the order in which the structure lists them.", "Wavevectors q are in the reciprocal axes of the conventional cell.", "The vibrations are calculated without spin–orbit coupling, which can shift them with such heavy atoms."], "structure": {"cell": {"a": 7.433, "b": 6.186, "c": 7.666, "beta": 104.49}, "sites": [["Sr", "2e", 0.1058, 0.25, 0.1495], ["Sr", "2e", 0.1325, 0.25, 0.6579], ["Bi", "2e", 0.617, 0.25, 0.0364], ["Bi", "2e", 0.6333, 0.25, 0.5256], ["O", "2e", 0.5162, 0.25, 0.7518], ["O", "4f", 0.1719, 0.5106, 0.4091], ["O", "4f", 0.1865, 0.5106, 0.9276]], "relaxed_in": "r²SCAN", "starting_structure": "a calculated one from the Materials Project"}, "values": {"conductivity_W_per_m_K": 3.2, "conductivity_by_axis_W_per_m_K": {"a": 2.2, "b": 3.6, "c": 3.7}, "principal_conductivities_W_per_m_K": [2.2, 3.6, 3.7], "isotopically_pure_conductivity_W_per_m_K": 3.2, "conductivity_in_100_nm_grains_W_per_m_K": 2.1, "conductivity_by_axis_within_one_100_nm_grain_W_per_m_K": {"a": 1.4, "b": 2.4, "c": 2.5}, "frequency_below_which_heat_is_carried_in_100_nm_grains_cm-1": {"50%": 46, "90%": 166}, "percent_of_heat_by_the_lowest_three_branches_in_100_nm_grains": 59, "lattice_thermal_diffusivity_mm2_per_s": 1.7, "isochoric_heat_capacity_MJ_per_m3_K": 1.87, "heat_carriers": {"median_free_path_nm": 45, "median_speed_km_per_s": 1.8, "median_lifetime_ps": 23, "percent_of_heat_capacity_that_carries_half_the_heat": 0.78}, "frequency_below_which_heat_is_carried_cm-1": {"50%": 34, "90%": 116}, "percent_of_heat_by_frequency_cm-1": {"0 to 25": 27, "25 to 50": 45, "50 to 75": 13, "75 to 100": 3, "100 to 125": 3, "125 to 150": 2, "150 to 175": 2, "175 to 200": 1, "200 to 225": 1, "over 225": 4}, "percent_of_heat_by_branch": {"1": 23, "2": 26, "3": 24, "4": 6, "5": 3, "6": 2, "7 to 54": 17}, "modes_that_carry_the_most_heat": [{"branch": 3, "at": "q = (0, 1/9, 0)", "equivalent_wavevectors": 2, "frequency_cm-1": 27, "speed_km_per_s": 4.3, "lifetime_ps": 74, "percent_of_heat": 4.3}, {"branch": 1, "at": "q = (1/7, 0, 0)", "equivalent_wavevectors": 2, "frequency_cm-1": 11, "speed_km_per_s": 1.7, "lifetime_ps": 270, "percent_of_heat": 2.7}, {"branch": 3, "at": "q = (0, 0, 1/7)", "equivalent_wavevectors": 2, "frequency_cm-1": 24, "speed_km_per_s": 3.6, "lifetime_ps": 55, "percent_of_heat": 2.5}, {"branch": 2, "at": "q = (0, 0, 1/7)", "equivalent_wavevectors": 2, "frequency_cm-1": 12, "speed_km_per_s": 1.9, "lifetime_ps": 200, "percent_of_heat": 2.5}, {"branch": 3, "at": "q = (0, 1/9, 1/7)", "equivalent_wavevectors": 4, "frequency_cm-1": 33, "speed_km_per_s": 3.5, "lifetime_ps": 32, "percent_of_heat": 2.2}, {"branch": 3, "at": "q = (1/7, 1/9, 0)", "equivalent_wavevectors": 4, "frequency_cm-1": 34, "speed_km_per_s": 3.8, "lifetime_ps": 23, "percent_of_heat": 2.0}, {"branch": 2, "at": "q = (0, 1/9, 1/7)", "equivalent_wavevectors": 4, "frequency_cm-1": 21, "speed_km_per_s": 2.3, "lifetime_ps": 62, "percent_of_heat": 2.0}, {"branch": 3, "at": "q = (1/7, 0, −1/7)", "equivalent_wavevectors": 2, "frequency_cm-1": 27, "speed_km_per_s": 3.4, "lifetime_ps": 50, "percent_of_heat": 2.0}], "heat_capacity_weighted_anharmonic_linewidth_percent_of_frequency": 3.0, "cubic_forces_at_classical_thermal_displacements_percent_of_harmonic": 19, "four_phonon_percent_of_heat_carrying_phonons_scattering": 6, "tunnelling_percent_of_conductivity": 7}, "ground_state": {"method": "r²SCAN", "program": "dft", "energy_above_hull_meV_per_atom": 0, "magnetic_order": "none"}, "notes_on_the_results": {"notes": ["The direction of the lowest principal value lies along the normal to b and c.", "The conductivity would be 6% higher without four-phonon scattering, and unchanged in the relaxation-time approximation.", "Our own correction for the longest sound waves, which phono3py's mesh samples poorly, gives 14% of the conductivity.", "Tunnelling isn't calculated again for the mean values without four-phonon scattering, with one isotope of each element and in grains, but is held at 0.24 W/(m K).", "By the fitted force constants, the lowest optical mode at Γ is 42 cm⁻¹, moving the atoms mostly along c, with 93% of its kinetic energy on Bi (49% on Bi1 and 45% on Bi2); and the lowest mode of the waves that double the cell, at q = (1/2, 0, 0), is 32 cm⁻¹, moving the atoms mostly along c, with 71% of its kinetic energy on Bi (36% on Bi2 and 35% on Bi1) and 19% on Sr (11% on Sr1). Under 40 cm⁻¹ the fit can be off by tens of cm⁻¹, and can hide a weak instability.", "A separate calculation of its harmonic spectrum, by frozen waves, found no imaginary mode at its own wavevectors.", "The remaining notes are on the crystal's structure and ground state.", "Without spin–orbit coupling, a wide gap in r²SCAN of an oxide of Bi is typically within about 10% of the measured edge of absorption."]}, "run_times": {"this_property": ["Drawing of randomly displaced supercells: 2 s on 4 vCPUs (Intel Xeon).", "r²SCAN single point, 68 runs: from 9 s (90 atoms, 2 k-points) to 45 s (90 atoms, 2×2×2 k-mesh) on 16 vCPUs, summing to 20 min.", "r²SCAN single point, 14 runs: from 19 s (54 atoms, 2 k-points) to 36 s (54 atoms, 4 k-points) on 4 vCPUs (AMD EPYC), summing to 7.0 min.", "r²SCAN DFPT permittivity and Born charges with their ground state (18 atoms, 48 k-points, further k-points of its own for the field's response): 42 s on 16 vCPUs (AMD EPYC).", "phono3py and FourPhonon, phonon Boltzmann transport with three-phonon scattering and randomly sampled four-phonon processes, after a fit of force constants to given forces (18 atoms, 441 three-phonon q-points): 5.7 min on 16 vCPUs (AMD EPYC).", "Together these used 7.6 vCPU-hours."]}}